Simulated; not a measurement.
{"series": "on amorphous SiO₂ with 4.1 OH per nm²: SiPh(OMe)₃ loses one OMe after another, the first as it arrives from the gas", "what_changes": "the number of ligands already lost", "about": "These values are gathered from the members' own records, and the series may have further members that aren't given here. A pair of members is compared in the methods that have both. The methods disagree on it if two put it in opposite orders, each by more than any stated margin, and it's otherwise too close to tell if one is within that margin. Signs are counted likewise. A percentage is null where the mean size is within the margin. Agreement between methods doesn't show that they're right.", "quantities": [{"quantity": "the barrier from the lowest earlier minimum on the surface to the saddle, in eV"}, {"quantity": "the largest rise on the whole way from the reactants to the products, any desorption included, in eV"}, {"quantity": "the reaction energy, in eV", "methods_and_checks": ["Plane-wave PAW DFT on slabs in the DFT code, with no zero-point terms. A learned potential proposed the structures, r²SCAN+rVV10 converged them, and any other method is a single point on those. This sort of step missed our check against measurements. Against 4 measured apparent activation energies, of silanes with silica's OH and of water with Al–CH₃, with zero-point terms added, r²SCAN+rVV10 was off by 0.27 eV on average (31% of their mean size), and too low in 2. On the same structures the error was 0.26 eV (30%) in HSE06-D3(BJ), 0.28 eV (33%) in rev-vdW-DF2, 0.48 eV (56%) in RPBE. Of 5 differences over 0.3 eV between those cases, r²SCAN+rVV10 had the right sign in 3, and was off by 0.45 eV (55%) on average. One reference was measured in supercritical CO₂, and one is our slope through two measured rates. No barrier of a metal precursor, or on a nitride, was checked. As a rough test of energies, one molecule's ligand exchanges in r²SCAN+rVV10 released this share of a whole cycle's measured heat, which includes the film's condensation: 72% for Al₂O₃. RPBE has no dispersion term, so can put a state that dispersion binds, as it does a large adsorbed molecule, far too high. The methods' agreement is therefore also counted without it."], "members": [{"member": "0", "note": "It lies at whichever site of one amorphous patch its own search chose, so a difference from another member can be that of their sites.", "r²SCAN+rVV10": -1.02, "HSE06-D3(BJ)": -1.21, "rev-vdW-DF2": -0.95, "RPBE": 0.01, "ωB97M-V": -1.09}, {"member": "1", "note": "Its own record lists a doubt. Its step draws two distant sites together, and its energies may be far lower at a closer pair. Its first exchange was kept to paired silanols, and so may be at another site than that exchange's own record has. It lies at whichever site of one amorphous patch its own search chose, so a difference from another member can be that of their sites.", "r²SCAN+rVV10": 0.79, "HSE06-D3(BJ)": 0.88, "rev-vdW-DF2": 0.78, "RPBE": 0.03, "ωB97M-V": 0.8}], "agreement": {"margin": 0.03, "all methods but RPBE": {"on_each_member's_sign": {"agree": 2, "disagree": 0}, "on_each_pair's_order": {"agree": 1, "disagree": 0}}, "all methods": {"on_each_member's_sign": {"agree": 0, "disagree": 0, "too_close_to_tell": 2}, "on_each_pair's_order": {"agree": 0, "disagree": 0, "too_close_to_tell": 1}}, "HSE06-D3(BJ) against r²SCAN+rVV10": {"on_each_member's_sign": {"agree": 2, "disagree": 0}, "on_each_pair's_order": {"agree": 1, "disagree": 0}, "mean_difference": -0.05, "mean_absolute_difference_as_percent_of_the_mean_size": 15.5, "mean_absolute_difference_in_changes_between_members_as_percent_of_their_mean_size": 15.5}, "rev-vdW-DF2 against r²SCAN+rVV10": {"on_each_member's_sign": {"agree": 2, "disagree": 0}, "on_each_pair's_order": {"agree": 1, "disagree": 0}, "mean_difference": 0.03, "mean_absolute_difference_as_percent_of_the_mean_size": 4.4, "mean_absolute_difference_in_changes_between_members_as_percent_of_their_mean_size": 4.4}, "ωB97M-V against r²SCAN+rVV10": {"on_each_member's_sign": {"agree": 2, "disagree": 0}, "on_each_pair's_order": {"agree": 1, "disagree": 0}, "mean_difference": -0.03, "mean_absolute_difference_as_percent_of_the_mean_size": 4.4, "mean_absolute_difference_in_changes_between_members_as_percent_of_their_mean_size": 4.4}, "RPBE against r²SCAN+rVV10": {"on_each_member's_sign": {"agree": 0, "disagree": 0, "too_close_to_tell": 2}, "on_each_pair's_order": {"agree": 0, "disagree": 0, "too_close_to_tell": 1}, "mean_difference": 0.135, "mean_absolute_difference_as_percent_of_the_mean_size": 98.9, "mean_absolute_difference_in_changes_between_members_as_percent_of_their_mean_size": 98.9}}}]}